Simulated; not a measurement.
{"formula": "Ni6AlGe", "space_group": "P4/mmm", "property": "plasma frequency and Fermi velocity", "method": {"name": "r²SCAN", "program": "The DFT code and BoltzTraP2 26.3.1", "known_error": "In our tests on 28 metals, its plasma frequencies missed the measured ones by 13% in the median and were mostly too high, most of all in the magnets Fe and FeSn, at 1.7 and 2.6 times the measured."}, "notes": ["BoltzTraP2 interpolated the bands from 544 irreducible k-points. The sums over the Fermi surface are at 300 K, without spin–orbit coupling. The plasma frequency is Drude's, unscreened. All electrons are taken to have one mean free path λ, which isn't calculated. Correlations that make electrons heavier are left out."], "caution": "The crystal's structure or ground state is in some doubt; see the notes after the results.", "structure": {"cell": {"a": 3.636, "c": 6.666}, "sites": [["Ni", "1a", 0, 0, 0], ["Ni", "1d", 0.5, 0.5, 0.5], ["Ni", "4i", 0, 0.5, 0.2481], ["Al", "1b", 0, 0, 0.5], ["Ge", "1c", 0.5, 0.5, 0]], "relaxed_in": "r²SCAN", "starting_structure": "a calculated one from the Open Quantum Materials Database"}, "values": {"plasma_frequency_eV": 4.51, "rms_fermi_velocity_1e5_m_per_s": 3.75, "resistivity_times_mean_free_path_1e-16_ohm_m2": 9.82, "lowest_plasma_frequency_eV": 3.74, "highest_plasma_frequency_eV": 5.75, "resistivity_times_mean_free_path_along_best_axis_1e-16_ohm_m2": 6.3, "resistivity_times_mean_free_path_along_worst_axis_1e-16_ohm_m2": 13.6}, "ground_state": {"method": "r²SCAN", "program": "dft", "energy_above_hull_meV_per_atom": 41, "magnetic_order": "none"}, "notes_on_the_results": {"notes": ["The plasma frequency is 3.74 eV in the ab plane and 5.75 along c, with a root mean square of 4.51. On their own k-mesh, these sums have 0.61 states per eV and atom at the Fermi level.", "The resistivity times λ is 13.6 × 10⁻¹⁶ Ω m² in the ab plane and 6.30 along c, with a harmonic mean of 9.82.", "The remaining notes are on the crystal's structure and ground state.", "The crystal's relaxation moved far from the starting structure.", "The crystal lies 41 meV per atom above another structure of this formula, one from the Materials Project in space group P4/mmm too but with its atoms arranged differently."]}, "run_times": {"this_property": ["r²SCAN single point with band energies, 2 runs (8 atoms, 486 k-points): 15 s (bands at 90 k-points) and 23 s (bands at 220 k-points) on 4 vCPUs (Intel Xeon).", "r²SCAN single point with band energies, 3 runs (8 atoms, 486 k-points): from 11 s (bands at 320 k-points) to 22 s (bands at 544 k-points) on 16 vCPUs (Intel Xeon), summing to 45 s.", "BoltzTraP2, band interpolation and Boltzmann transport, 3 runs (8 atoms, 9 bands): from 10 s (90 irreducible k-points) to 13 s (544 irreducible k-points) on 4 vCPUs (AMD EPYC), summing to 36 s.", "Together these used 17 vCPU-minutes."]}}